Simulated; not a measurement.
{"formula": "PbSeO4", "space_group": "P2_1/c", "property": "large polarons", "method": {"name": "r²SCAN, by Fröhlich's model and Feynman's solution of it, from the band masses, the Born charges and the vibrations at Γ", "program": "dft", "known_error": "In our tests on six simple semiconductors and halides, the electrons' coupling lay within 20% of the value that follows from measurements in five (listed by Devreese, arXiv:cond-mat/0004497) and was half of it in CuCl (whose measured phonon we took from memory), and holes, edges of d or f bands and compounds of Pb, Bi or Po weren't tested."}, "notes": ["Spin–orbit coupling is left out. Where an edge is made of the levels of Pb or Se, other than s levels, it can change that carrier's mass severalfold, and the other values change with the mass.", "Masses are in electron masses, at the polar phonons' energy from each band edge, and α is the Fröhlich coupling. The model leaves out short-range forces, which can trap a carrier whatever its α.", "Here k is in the reciprocal vectors of the cell that is given.", "The remaining notes are on the crystal's structure and ground state.", "The gap in r²SCAN is typically 20 to 30% too narrow, by our tests.", "With spin–orbit coupling a gap in r²SCAN is usually too narrow, so it needn't be nearer the real one than the gap without."], "structure": {"cell": {"a": 6.972, "b": 7.429, "c": 8.79, "beta": 127.31}, "sites": [["Pb", "4e", 0.1887, 0.1474, 0.285], ["Se", "4e", 0.3147, 0.6639, 0.1957], ["O", "4e", 0.136, 0.6582, 0.6193], ["O", "4e", 0.1883, 0.5039, 0.2359], ["O", "4e", 0.3462, 0.609, 0.0285], ["O", "4e", 0.4063, 0.207, 0.1178]], "relaxed_in": "r²SCAN", "starting_structure": "a measured one from the Crystallography Open Database"}, "values": {"electron_frohlich_coupling": 3.72, "electron_polaron_binding_meV": 133, "electron_polaron_mass_m_e": 1.6, "hole_frohlich_coupling": 8.6, "hole_polaron_binding_meV": null, "hole_polaron_mass_m_e": null, "mean_longitudinal_polar_phonon_meV": 34}, "ground_state": {"method": "r²SCAN", "program": "dft", "energy_above_hull_meV_per_atom": 0, "magnetic_order": "none"}, "notes_on_the_results": {"notes": ["ε∞ is 3.81 and ε₀ is 21.6, and 1/ε∞ − 1/ε₀, as a mean over directions, is 0.216. The longitudinal polar modes that screen most lie between 18 and 112 meV. One mean stands for them only roughly.", "Electrons, at the zone-boundary point k = (0.5, 0.5, 0): the conductivity mass is 0.66, and α uses ⟨√m⟩² = 0.66, over 2 bands. Summed over the polar modes, α is 3.72, and with a mean phonon of 34 meV the length √(ħ/2mω) is 13.1 Å. The polaron is bound by 133 meV, and its mass is 1.6. The bands' mixing, which is left out, would make the polaron heavier. By direction and band, the masses run from about 0.33 to 1.0 or more, so one mass stands for them only roughly. The band is no ellipsoid, and by a rough estimate its warping could change the polaron's mass by a tenth to a fifth.", "Holes, at the zone-boundary point k = (0.5, 0, 0): the conductivity mass is 2.3, and α uses ⟨√m⟩² = 3.6. Summed over the polar modes, α is 8.60, and with a mean phonon of 34 meV the length √(ħ/2mω) is 5.5 Å. The polaron is bound by 368 meV, and its mass is 260. With the band's anisotropy, the coupling adds to the polaron's mass, to first order, as α = 12.79 would in a round band. By direction and band, the masses run from about 0.94 to 37 or more, so one mass stands for them only roughly. The polaron's binding and mass count as no value, since so strongly coupled a carrier may well trap itself and hop, which a large polaron's model doesn't describe.", "Each band within 0.12 eV of an edge is calculated out to 0.4 Å⁻¹ from it, and interpolated smoothly between the calculated directions. The conductivity mass is from the carriers' mean squared speed in those bands, by Boltzmann's weights. Their kT is set to two fifths of the phonons' energy, so that a parabolic band's current would be carried at that energy.", "For the coupling and the range of masses, a band is taken as a parabola in each direction, which understates α and the polaron's mass where it flattens further out. Where it doesn't reach the phonons' energy, the parabola is fitted where it comes nearest to that, and is rough. In the coupling, a split-off band counts by its Boltzmann factor at 300 K, or is left out if it's over 0.04 eV away and flat in some direction. A polaron's mass is the conductivity mass times the factor that Feynman's whole solution gives for the ellipsoid that best fits its band."]}, "run_times": {"this_property": ["r²SCAN DFPT Γ-point phonons, permittivity and Born charges with their ground state (24 atoms, 30 k-points, further k-points of its own for the field's response): 4.2 min on 4 vCPUs (Intel Xeon 6975P-C).", "r²SCAN single point with band energies, 2 runs (24 atoms, 30 k-points, bands at 105 k-points): 19 to 27 s each on 16 vCPUs (AMD EPYC).", "Together these used 29 vCPU-minutes."]}}